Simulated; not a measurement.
{"material": "amorphous La₄₀Ti₃₂Ta₂₈ oxide", "nominal_atomic_percent": {"La": 13.61, "O": 65.99, "Ta": 9.52, "Ti": 10.88}, "how_its_cells_were_made": "The learned potential PET-MAD-S 1.6 cooled 6 melts of about 101 atoms (starting temperature 4000 to 4400 K) at 88 to 97 K/ps, with its pressure corrected to DFT's, to 45% of their starting temperature, and then to 300 K in a few ps. VASP, in r²SCAN+rVV10 without spin, then relaxed each glass's atoms and volume at 0 K. Springs kept the hot anions from pairing. So fast a quench leaves more disorder than a real glass has, and the composition may really crystallise or unmix.", "cell": "Number 5 of 6. One cell's values scatter about the glass's.", "atoms_in_the_cell": {"La": 13, "O": 64, "Ta": 9, "Ti": 11}, "structure": {"method": "A learned potential's quench, last relaxed in r²SCAN+rVV10 by our DFT code.", "cubic_cell_side_angstrom": 11.083, "positions_angstrom": {"La": [[6.09, 7.63, 1.53], [6.39, 7.89, 8.93], [0.14, 6.0, 3.18], [2.56, 1.11, 0.69], [7.14, 0.62, 1.56], [9.56, 8.56, 0.22], [2.9, 2.47, 8.23], [2.48, 8.05, 6.47], [2.67, 2.57, 4.48], [2.96, 6.44, 10.51], [10.46, 2.46, 2.73], [5.39, 4.79, 6.27], [9.33, 7.99, 6.76]], "O": [[3.79, 3.31, 6.36], [7.5, 3.89, 10.04], [10.32, 7.69, 4.8], [0.34, 9.15, 2.49], [7.58, 3.62, 6.61], [3.9, 4.7, 3.75], [10.5, 10.35, 4.5], [0.73, 6.62, 7.18], [5.27, 9.6, 5.5], [5.33, 0.59, 7.66], [1.04, 10.14, 10.89], [4.4, 6.83, 5.61], [9.1, 2.29, 8.31], [8.84, 10.11, 2.08], [2.81, 10.08, 2.32], [5.35, 9.92, 9.6], [3.32, 8.77, 11.07], [5.69, 10.09, 2.39], [1.92, 4.84, 1.16], [3.93, 6.41, 1.83], [0.51, 3.58, 7.45], [10.39, 4.59, 1.33], [6.62, 6.45, 3.88], [7.32, 8.61, 10.99], [1.84, 9.7, 8.3], [9.01, 4.42, 4.01], [0.82, 3.89, 3.76], [3.89, 8.05, 8.48], [3.27, 2.64, 2.19], [10.28, 8.71, 8.92], [2.09, 7.01, 4.16], [9.23, 7.46, 2.36], [8.9, 6.32, 10.57], [5.24, 2.67, 9.2], [1.03, 7.43, 0.68], [10.44, 10.87, 7.27], [5.5, 6.41, 10.53], [1.45, 1.41, 6.36], [0.34, 1.32, 8.99], [9.8, 10.97, 10.29], [6.49, 3.62, 4.28], [7.43, 9.64, 7.48], [6.62, 5.26, 8.31], [2.49, 9.82, 4.85], [3.4, 0.46, 9.56], [5.09, 0.99, 0.4], [0.18, 2.12, 0.41], [9.36, 5.54, 7.78], [9.84, 2.21, 5.5], [10.09, 3.84, 9.94], [4.0, 4.91, 8.81], [7.29, 0.9, 5.63], [7.41, 5.03, 1.55], [7.82, 8.86, 4.58], [4.4, 0.82, 4.12], [4.78, 8.14, 3.56], [6.95, 7.17, 6.52], [4.77, 4.15, 0.49], [8.21, 1.84, 3.27], [2.28, 3.07, 10.4], [7.45, 0.96, 10.09], [1.19, 0.96, 3.11], [8.77, 2.44, 0.7], [1.01, 5.36, 9.7]], "Ta": [[5.63, 0.81, 9.69], [5.51, 4.52, 9.84], [0.15, 10.34, 8.95], [9.42, 8.99, 3.52], [4.28, 10.16, 3.67], [9.57, 1.77, 10.18], [10.86, 1.71, 7.05], [8.81, 4.69, 0.25], [7.98, 2.48, 5.02]], "Ti": [[0.11, 5.23, 8.11], [8.22, 4.16, 8.22], [3.58, 4.37, 1.87], [3.51, 9.62, 9.44], [6.21, 7.91, 5.09], [6.36, 10.73, 6.59], [0.8, 3.91, 10.99], [1.69, 9.01, 1.06], [1.08, 10.36, 3.75], [7.44, 4.91, 3.38], [3.74, 6.57, 3.75]]}}, "density": {"method": "The volume that VASP's r²SCAN+rVV10 gave after the learned potential's quench.", "known_error": "It was 4% from the measured density (root mean square) in 45 oxide glasses and dense films.", "g_per_cm3": 6.08}, "thermal_conductivity": {"method": "Calculated by the harmonic theory of Allen and Feldman, in r²SCAN+rVV10 without spin, by our plane-wave PAW DFT code. That relaxed the cell's atoms again at its volume, to 0.003 eV/Å, and found its force constants by perturbation theory, at 500 eV and Γ. They were interpolated to 4×4×4 wavevectors, with the long-ranged forces of the Born charges. A mode's diffusivity sums its couplings to the others by the heat flux, and we gave that sum's delta function a Gaussian's standard deviation of 1.1 meV, which is four spacings of the lower half of the modes. The modes have Bose–Einstein statistics, and the structure is frozen at every temperature. Anharmonicity, the long free paths of sound waves, any electrons' heat and a film's interfaces are left out.", "known_error": "It usually reads low, and it failed its check on films. For about 55 bulk oxide glasses at room temperature, it gave a median 0.8 of the measured value, and 0.65 to 1.1 for eight in ten. About a quarter of those were measured as diffusivities, which we multiplied by our own heat capacities. For 19 oxide and nitride films the median was 0.8 too, but that range was 0.5 to 1.6, and it predicted the changes between one laboratory's films no better than assuming none. In–Zn and In–Ga–Zn oxides read 0.45 to 0.75, and no oxide of Hf or Zr could be checked. Other temperatures are nearly unchecked, and the cold values can be much lower still, as Si₃N₄'s was at 100 K.", "at_300_k_w_per_m_k": 0.719, "along_x_y_and_z_at_300_k_w_per_m_k": [0.708, 0.719, 0.729], "by_temperature_w_per_m_k": {"100 K": 0.376, "150 K": 0.504, "200 K": 0.599, "250 K": 0.668, "300 K": 0.719, "400 K": 0.783, "500 K": 0.82, "600 K": 0.842}}, "dielectric_response": {"method": "Perturbation theory in r²SCAN+rVV10 by our DFT code, on a shifted 2×2×2 mesh, with the ions' part from the harmonic modes at Γ. One soft mode can dominate that part in a cell.", "known_error": "These weren't themselves checked against measurements. In 356 oxide cells both constants were a median 2% above those of a method in VASP, whose static constant erred by about 25% against measured oxides. That one was 1.6 to 1.8 times too high for five of nine films with much La or Zr, and only 0.4 to 0.6 of the four highest measured constants, those of Nb₂O₅, SrTa₂O₆, LaLuO₃ and a bismuth borate.", "electronic_dielectric_constant": 4.38, "static_dielectric_constant": 23.4, "mean_born_charges_e": {"La": 4.35, "O": -2.49, "Ta": 5.95, "Ti": 4.45}}, "run_times": ["r²SCAN+rVV10 relaxation, perturbation theory with a field and Allen–Feldman sums in our DFT code (97 atoms): 582 s on 16 vCPUs (AMD EPYC)."]}